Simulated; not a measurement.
{"reaction": "CuCp(N2) → CuCp + N2", "what": "Loss of N2 from (cyclopentadienyl)(dinitrogen)copper as a neutral molecule, in the gas", "ligands": {"Cp": "cyclopentadienyl", "N2": "dinitrogen"}, "about": "Each species is calculated as one uncharged molecule in vacuum, in its lowest form found, whatever its form in a real solid, liquid or vapour. Molecules are chosen to fill series, and some have never been made.", "series": ["Loss of L from CuCpL as a neutral molecule, in the gas", "Loss of N2 from Cu(N2)Z as a neutral molecule, in the gas"], "method": {"program": "The DFT code, in Gaussian basis sets, with all electrons and scalar relativity (X2C).", "structures": "Shapes, conformers and spins were searched with the learned potential OrbMol-v2. The lowest few of each spin were then relaxed in PBE0-D3(BJ), which also gave the harmonic vibrations. That used x2c-TZVPPall on C and H, and the energies' basis on other atoms.", "energies": "Single points on those structures, each with a search for lower electronic states, in x2c-TZVPPall (quadruple zeta from K on) with added diffuse functions, and with no counterpoise correction. Open shells are unrestricted, and so is a singlet where that lowers it. Each species has the spin that is lowest in ωB97M-V, which is the main method. ωB97M(2) is a double hybrid. Its second-order term can fail badly for a partly filled d shell, above all in the first row.", "CCSD(T)": "On restricted Hartree–Fock orbitals, in x2c-TZVPPall, plus MP2's change on going to x2c-QZVPPall with added diffuse functions. Hf to Hg instead have cc-pwCVTZ-PP and cc-pwCVQZ-PP, with core potentials. The valence is correlated, with any shells just under it, and the rest is frozen. It isn't extrapolated to a complete basis.", "thermal_terms": "An ideal gas at 1 bar, of rigid rotors with PBE0-D3(BJ)'s unscaled harmonic vibrations. The entropy of modes under about 100 cm⁻¹ is damped by Grimme's formula. Only one conformer counts, so entropies and free energies of floppy molecules are rough. All the methods share these terms, and the spin–orbit shift.", "charges_and_bond_orders": "Intrinsic charges and spin populations come from the DFT code's own form of intrinsic atomic orbitals, and bond orders are Wiberg–Mayer indices in similar orbitals.", "spin_orbit_coupling": "Only degenerate radicals' first-order lowering is counted, from their PBE0 orbitals, or for a free atom from the DFT code's built-in PBE atom."}, "check_against_measurements": "On 25 measured binding enthalpies of neutral ligands (mostly CO on transition metals, and amines and ethers on group 13), ωB97M-V is off by a mean of 13 kJ/mol (12%), and misses the marks that were set beforehand. Its changes between like molecules are 52% off, and 23 of the 27 clear ones have the right sign. The other methods' mean errors are PBE0-D3(BJ) 14% (a miss), r²SCAN-D4 17% (a miss), ωB97M(2) 27% (a miss), CCSD(T) 9.9% on 18. CCSD(T)'s leaves out 2 cases with a free Cu atom or opposed spins, withheld by a rule made after this check showed that such values can be far off.", "check_of_the_search": "Of 139 random reactions that were searched again, with 2.5 times the effort and other random starts, 0 of 263 species and 2 of 32 saddles came out over 4 kJ/mol lower. The largest fall in a barrier was 41 kJ/mol (13%). The reaction enthalpies moved by a mean of 0.1 kJ/mol (0.04%). That leaves out 1 whose repeat hadn't ended.", "doubts": ["Some of these results are doubtful; see the notes after them."], "products_less_reactants": {"enthalpy_at_298_K_kJ_per_mol": {"ωB97M-V": 90.8, "PBE0-D3(BJ)": 117.9, "r²SCAN-D4": 162.8, "ωB97M(2)": 132.3, "CCSD(T)": 120.2}, "agreement": "The 5 values agree on its sign. They span 72 kJ/mol, or 79% of ωB97M-V's.", "its_parts_kJ_per_mol": {"ωB97M-V electronic energy": 97.3, "spin–orbit shift": 0.0, "PBE0-D3(BJ) zero-point energy": -8.7, "heating to 298 K": 2.2}, "PBE0-D3(BJ)_entropy_at_298_K_J_per_mol_K": 142, "ωB97M-V_Gibbs_energy_at_1_bar_kJ_per_mol": {"298 K": 48, "500 K": 18, "700 K": -11}, "D3(BJ)_dispersion's_part_of_PBE0's_value_kJ_per_mol": 5.5}, "the_broken_bond_in_PBE0-D3(BJ)": {"ligand": "N2", "distances_Å": {"Cu–N": 1.784}, "bond_order": 0.5, "relaxed_force_constant_N_per_m": 228, "ligand's_intrinsic_charge_e": -0.08, "ligand's_Bader_charge_e": -0.15, "electronic_energy_to_part_the_unrelaxed_fragments_kJ_per_mol": 126, "their_relaxation_afterwards_kJ_per_mol": {"the rest": -1, "the ligand": -1}}, "ceilings_on_the_rate": {"method": "A rough ceiling, as no path was searched: the equilibrium constant, times the rate at which the two products would rejoin if every collision of hard spheres 5 Å across did so, and at most kT/h. A barrier to rejoining, a change of spin or the need to line up makes the real rate lower, perhaps by powers of ten. It's the forward rate alone, in the high-pressure limit, so a small molecule at a reactor's pressure can be far slower, and a surface far faster. The rates aren't checked against measurements, and an error of 10 kJ/mol changes one 8-fold at 300 °C. The methods share their entropies, whose error can be tenfold too, and isn't in the spread.", "200 °C": {"log10_of_the_rate_per_s": {"ωB97M-V": 7.4, "PBE0-D3(BJ)": 4.4, "r²SCAN-D4": -0.5, "ωB97M(2)": 2.9, "CCSD(T)": 4.2}, "spread_across_methods_in_powers_of_ten": 7.9, "in_ωB97M-V": {"set_by": "the products' parting", "ΔH_kJ_per_mol": 90, "log10_of_the_prefactor_of_exp(−ΔH/RT)_per_s": 17.3}}, "300 °C": {"log10_of_the_rate_per_s": {"ωB97M-V": 9.2, "PBE0-D3(BJ)": 6.7, "r²SCAN-D4": 2.6, "ωB97M(2)": 5.4, "CCSD(T)": 6.5}, "spread_across_methods_in_powers_of_ten": 6.6, "in_ωB97M-V": {"set_by": "the products' parting", "ΔH_kJ_per_mol": 89, "log10_of_the_prefactor_of_exp(−ΔH/RT)_per_s": 17.3}}, "400 °C": {"log10_of_the_rate_per_s": {"ωB97M-V": 10.4, "PBE0-D3(BJ)": 8.3, "r²SCAN-D4": 4.8, "ωB97M(2)": 7.2, "CCSD(T)": 8.1}, "spread_across_methods_in_powers_of_ten": 5.6, "in_ωB97M-V": {"set_by": "the products' parting", "ΔH_kJ_per_mol": 88, "log10_of_the_prefactor_of_exp(−ΔH/RT)_per_s": 17.2}}}, "species": [{"species": "CuCp(N2)", "name": "(cyclopentadienyl)(dinitrogen)copper", "formula": "C5H5CuN2", "spin": "singlet", "starts_relaxed": {"by the learned potential": 40, "by DFT, until clearly higher": 1}, "in_PBE0-D3(BJ)": {"bonds_to_the_centre": [{"ligand": "Cp", "count": 1, "binds": "by 5 of its 5 possible donor atoms", "distances_Å": {"Cu–C": [2.17, 2.171, 2.172, 2.172, 2.173]}, "sum_of_those_bonds'_orders": 0.53, "ligand's_intrinsic_charge_e": -0.82}, {"ligand": "N2", "count": 1, "distances_Å": {"Cu–N": 1.784}, "bond_order": 0.5, "relaxed_force_constant_N_per_m": 228, "ligand's_intrinsic_charge_e": -0.08}], "angles_degrees": {"Cp–Cu–N": [180]}, "centre's_charge_e": {"intrinsic": 0.9, "Bader": 0.64}, "dipole_moment_D": 1.09, "highest_filled_level_eV": -6.12, "orbital_gap_eV": 4.87, "zero_point_energy_kJ_per_mol": 240.0, "entropy_at_298_K_J_per_mol_K": 352, "strongest_harmonic_infrared_bands_[cm⁻¹,km/mol]": [[281, 16], [465, 8], [797, 132], [1028, 44], [2366, 538]], "atoms_Å": "Cu 0.000 0.000 0.000; C -0.941 1.586 1.145; C 0.450 1.575 1.425; C 0.770 0.320 2.006; C -0.423 -0.445 2.084; C -1.481 0.337 1.552; H -1.495 2.407 0.717; H 1.139 2.386 1.248; H 1.746 0.009 2.347; H -0.514 -1.439 2.495; H -2.517 0.043 1.487; N 0.322 -0.662 -1.625; N 0.521 -1.067 -2.628"}}, {"species": "CuCp", "name": "(cyclopentadienyl)copper", "formula": "C5H5Cu", "spin": "singlet", "spins_tried": ["singlet", "triplet"], "starts_relaxed": {"by the learned potential": 30, "by DFT, until clearly higher": 2}, "in_PBE0-D3(BJ)": {"bonds_to_the_centre": [{"ligand": "Cp", "count": 1, "binds": "by 5 of its 5 possible donor atoms", "distances_Å": {"Cu–C": [2.158, 2.158, 2.158, 2.159, 2.159]}, "sum_of_those_bonds'_orders": 0.66, "ligand's_intrinsic_charge_e": -0.9}], "centre's_charge_e": {"intrinsic": 0.89, "Bader": 0.54}, "dipole_moment_D": 2.35, "highest_filled_level_eV": -5.68, "orbital_gap_eV": 3.53, "zero_point_energy_kJ_per_mol": 216.4, "entropy_at_298_K_J_per_mol_K": 303, "strongest_harmonic_infrared_bands_[cm⁻¹,km/mol]": [[305, 9], [762, 11], [784, 159], [1019, 61], [3254, 8]], "atoms_Å": "Cu 0.000 0.000 0.000; C 1.941 -0.126 0.936; C 1.049 -1.031 1.579; C 0.610 -1.978 0.611; C 1.230 -1.658 -0.630; C 2.053 -0.514 -0.429; H 2.477 0.681 1.412; H 0.791 -1.030 2.627; H -0.038 -2.820 0.797; H 1.134 -2.216 -1.549; H 2.689 -0.052 -1.169"}}, {"species": "N2", "name": "nitrogen", "formula": "N2", "smiles": "N#N", "spin": "singlet"}], "notes_on_the_results": {"doubts": ["ωB97M-V's reaction energy is 29 kJ/mol below CCSD(T)'s 127 (both electronic), so the main value is unsure."]}, "run_times": ["search over shapes, conformers and spins, with the learned potential OrbMol-v2, 3 runs (2 to 13 atoms): 12 to 43 s each on 4 vCPUs (AMD EPYC).", "PBE0-D3(BJ) relaxations and vibrations, in the DFT code (13 atoms): 113 s on 8 vCPUs (AMD EPYC).", "single points in four functionals, with PBE0's charges and bond orders, in the DFT code (13 atoms): 96 s on 8 vCPUs (AMD EPYC).", "PBE0-D3(BJ) relaxations and vibrations, in the DFT code, 2 runs (2 to 11 atoms): 4 to 204 s each on 4 vCPUs (AMD EPYC).", "single points in four functionals, with PBE0's charges and bond orders, in the DFT code, 2 runs (2 to 11 atoms): 9 to 638 s each on 4 vCPUs (AMD EPYC).", "CCSD(T) in a triple-zeta basis, and MP2 in a quadruple-zeta one, in the DFT code, 2 runs (11 to 13 atoms): 72 to 214 s each on 16 vCPUs (AMD EPYC).", "CCSD(T) in a triple-zeta basis, and MP2 in a quadruple-zeta one, in the DFT code (2 atoms): 3 s on 4 vCPUs (AMD EPYC).", "PBE0-D3(BJ) single points of the two unrelaxed fragments, in the DFT code (11 atoms): 35 s on 4 vCPUs (AMD EPYC)."]}